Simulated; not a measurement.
{"property": "migration barrier, by several methods", "host": "ZnS", "host_structure": "zinc-blende", "defect": "interstitial Ga", "charge": 1, "unpaired_electrons": 0, "definition": "The highest point of the lowest path that was found on which the guest can travel without end in at least one direction, counted from the defect's lowest form (a form is a relaxed local minimum), at a fixed charge and spin. As for diffusion in equilibrium, the path needn't pass through that form, though a guest that starts there has to get out of it first. The guest may take a host atom's site while that atom stays beside it (within 3.3 Å for the lowest form, unless the path has a lower one, and about 4.7 Å on the way, or 0.3 Å more in the larger cell). It leaves out the energy to form the defect, and any trapping at others. That path is r²SCAN's, for travel in all three dimensions. A rough first look in r²SCAN tried the charges +3 and +1. This one was taken as the lowest of those over part of the gap. It needn't be the stable one at a given Fermi level.", "in_every_method": "The structures are r²SCAN's, in fixed supercells on the host's r²SCAN lattice, and the other methods' values are at those. A method shares the doubts of those that it builds on. There is no zero-point, thermal or spin–orbit term, and the two functionals have no added dispersion term. The values are for supercells with no spin polarisation, and a state with opposite moments on two parts of the defect can be lower. A charged cell has a uniform background, and no correction, which would nearly cancel in a barrier.", "check_against_measurements": "Only the two functionals were set against measurements of anything like this defect. The search can miss a lower form or path, which no later method would mend, and a measured barrier can include trapping or be along a harder direction.", "methods": [{"method": "r²SCAN", "program": "dft", "how": "Plane-wave PAW DFT, on the host's r²SCAN lattice, with the supercell fixed and all atoms free. Forms were relaxed from many starts and joined by climbing-image elastic bands, in r²SCAN at 420 eV, in 64 sites with 2×2×2 k-points. The search then went on from its low forms and hops in 216 sites with one mean-value k-point. In all it took 46 relaxations and 20 bands in r²SCAN. r²SCAN's barrier is from single points on the deciding structures, at 520 eV with 2×2×2 k-points. Those runs were made earlier, and aren't among the times below.", "known_error": "It missed 10 loosely measured barriers of interstitials, most in nitrides, by 0.43 eV on average (at worst 1.15 too low).", "barrier_eV": 0.35}, {"method": "HSE06", "program": "dft", "how": "r²SCAN's value, plus the change from r²SCAN to HSE06 in self-consistent single points, in 64 sites at 520 eV with 2×2×2 k-points.", "known_error": "With its own structures it did about as well as r²SCAN on those.", "barrier_eV": 0.33}, {"method": "RPA+ on r²SCAN's orbitals", "program": "dft", "how": "r²SCAN's value, plus the change from r²SCAN to exact exchange with random-phase correlation and a local short-range correction, evaluated once on r²SCAN's orbitals. That is for the whole cell of 64 sites at 500 eV, without the cores' correlation, at the one k-point (½, ½, 0).", "known_error": "It wasn't checked on this sort of defect, and was no nearer than r²SCAN to other guests' measured barriers. Another k-point moved its change by up to 0.24 eV in a test with a small gap, and by 0.03 or less in four others.", "barrier_eV": 0.26, "each_run_with_its_scf": ["17.4 minutes on 32 vCPUs, with 18 GiB", "16.6 minutes on 32 vCPUs, with 18 GiB"]}, {"method": "RPA+ on HSE06's orbitals", "program": "dft", "how": "HSE06's value, plus the change from HSE06 to exact exchange with random-phase correlation and a local short-range correction, evaluated once on HSE06's orbitals. That is for the whole cell of 64 sites at 500 eV, without the cores' correlation, at the one k-point (½, ½, 0).", "known_error": "It wasn't checked on this sort of defect, and was no nearer than r²SCAN to other guests' measured barriers. Other k-points moved its change by up to 0.05 eV in five hops in Si and Ge.", "barrier_eV": 0.27, "each_run_with_its_scf": ["21.8 minutes on 32 vCPUs, with 24 GiB", "21.3 minutes on 32 vCPUs, with 24 GiB"]}, {"method": "CCSD(T) embedded in RPA+", "program": "dft", "how": "The value in RPA+ on HSE06's orbitals, plus the change when coupled cluster with singles, doubles and perturbative triples replaces it for a region around the defect, in the same cell and at the same k-point. It keeps about 8 to 11 virtual natural orbitals for each occupied one, with an MP2 correction for more. The rest of the crystal stays in RPA+.", "known_error": "It wasn't checked on this sort of defect, and was no nearer than r²SCAN to other guests' measured barriers. A larger region or more virtual orbitals moved it by up to 0.03 eV in five simple closed-shell hops.", "why_null": "It wasn't run, since a region of whole shells, with all the nearest neighbours of the atoms that change, would have over about 48 occupied orbitals, the limit that was set for these machines' memory.", "barrier_eV": null}], "structures": {"about": "r²SCAN's places in the smaller cell, in Å, of the atoms near the change, at the minimum and then at the saddle, where like atoms are paired by nearness. The saddle needn't lie beside the minimum, so the arrows needn't show a single hop, and an atom's periodic image may be nearer to the guest than the place that is shown.", "unit_cell_ang": [[5.389, 0.0, 0.0], [0.0, 5.389, 0.0], [0.0, 0.0, 5.389]], "supercell_ang": [[0.0, -10.778, 0.0], [-10.778, 0.0, 0.0], [0.0, 0.0, -10.778]], "atoms": ["Ga 0.00 0.00 0.00 → 1.58 0.41 -0.72", "S 2.76 0.00 0.00 → 3.30 0.57 0.65", "Zn 4.06 -1.38 1.37 → 4.16 -1.43 1.48", "Zn 4.07 1.37 -1.37 → 4.29 1.50 -1.33", "Zn 1.45 -1.48 -1.47 → 0.89 -1.58 -1.77", "Zn 1.46 1.47 1.47 → 1.37 1.56 1.76", "Zn -1.48 1.45 -1.46 → -1.43 1.28 -1.44", "Zn -1.47 -1.46 1.47 → -1.36 -1.34 1.33", "S -0.01 2.77 0.00 → 0.06 2.56 -0.01", "S -0.01 -0.01 -2.77 → -0.31 -0.03 -3.03", "S 0.00 0.00 2.78 → 0.00 -0.01 2.71", "S -0.01 -2.78 0.00 → -0.06 -2.73 -0.03", "S -2.79 0.00 0.00 → -2.71 -0.01 -0.01", "S 2.69 2.69 -2.70 → 2.66 2.58 -2.65", "S 5.38 0.00 2.71 → 5.47 0.00 2.78", "S 5.38 2.70 0.00 → 5.53 2.84 0.05", "S 2.75 2.76 2.76 → 2.78 2.89 2.90"]}, "run_times": ["r²SCAN single point, in the DFT code, 2 runs (65 atoms): 19 s each on 16 vCPUs (AMD EPYC).", "HSE06 single point, in the DFT code, 2 runs (65 atoms): 111 to 132 s each on 16 vCPUs (AMD EPYC).", "RPA+ single point on r²SCAN's orbitals, in the DFT code, 2 runs (65 atoms): 998 to 1,046 s each on 32 vCPUs (AMD EPYC).", "RPA+ single point on HSE06's orbitals, in the DFT code, 2 runs (65 atoms): 1,278 to 1,309 s each on 32 vCPUs (AMD EPYC)."]}